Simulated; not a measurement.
{"material": "P4/nmm LaOF(001) on Fm-3m HfN(100)", "what": "A dielectric film's permittivity, and the inverse capacitance of its ideal interface, calculated in r²SCAN+rVV10", "check_against_measurements": "The interface capacitance from this method failed its check against measurements, so it is only an ideal, abrupt interface's and shouldn't be taken for a real device's. On six measured capacitors it did worse than guessing, being about 60 m²/F too low for two of amorphous Al₂O₃, for which sapphire stood in, and from 7 too low to 9 too high for the others. The permittivities were far better than guessing, but also missed the bars that were set beforehand: the static one through a few crystals with soft modes, and the electronic one narrowly.", "cell": {"method": "Both lattices are from r²SCAN+rVV10 in VASP, and the electrode is strained to fit the film. This is the pair's smallest fit, whose faces needn't be those that would grow. The learned potential PET-MAD, with D3's dispersion, relaxed 32 placings and chose the endings and how the two lie. r²SCAN+rVV10 in our DFT code then relaxed the stack to 0.01 eV/Å, within any symmetry that it nearly had, and with the electrode's last 3 Å held where that potential left it. The DFT runs have no spin. It wasn't searched for unstable modes, and nothing tests whether the two would react.", "film": {"bulk_lattice_lengths_A": [4.059, 4.059, 5.797], "atoms": 120, "thickness_between_outer_atoms_A": 22.7, "plane_at_the_interface_before_relaxing": "5 F"}, "electrode": {"bulk_lattice_lengths_A": [4.514, 4.514, 4.514], "atoms": 80, "thickness_between_outer_atoms_A": 9.2, "plane_at_the_interface_before_relaxing": "8 Hf and 8 N", "strain_in_the_plane": "+0.5% and +0.5%"}, "shortest_distance_across": "2.14 Å, from the electrode's Hf to the film's F"}, "definitions": "The permittivity is along the film's normal. For a film of thickness t, 1/C per area is t/(ε ε₀) plus this one interface's inverse capacitance, and a capacitor's other interface adds its own. t counts from where the film would begin if all its atoms had the density of its middle, and each Å by which that plane is moved into the film adds 11.29/ε m²/F. A negative value only means that the film acts thinner than t. The added oxide thickness is the same quantity in Å of SiO₂. The electrode's imperfect screening is included. A small part of that, the Fermi level's rise within its bands, was worked out from its levels outside the program. Here t counts from 1.70 Å above the electrode's highest atom. Our DFT code's own output counts t from the input's dielectric_boundary, midway between the two sides, and lacks that small part, so it prints another value.", "with_relaxed_ions": {"method": "r²SCAN+rVV10, on 3×3 k-points with 0.15 eV of Gaussian smearing. A charged sheet over the film draws in 3×10¹² electrons per cm², and the values come from a straight line through the potential's change in the film. The ions relax in its field, at 0 K, with the film free along its normal and in shear but clamped in its plane. Constant forces cancel those that the first relaxation left.", "program": "Our DFT code (PAW, 500 eV)", "known_error": "The permittivity was a median of 4% from measurements at room temperature, on 39 crystals, but four of the five measured above 30 came out 18 to 110% too high. The inverse capacitance failed its check, and in trials on about 40 stacks a thicker film, a tighter relaxation or an electrode's finer k-mesh moved it by up to 0.8 m²/F, but for one that then fell into another structure.", "warnings": ["Some of these results are doubtful; see the notes after them."], "errors_from_the_lines_bend_and_any_leak_alone": {"permittivity": 0.5, "inverse_capacitance_m2_per_F": 0.6}, "static_permittivity": 10.7, "inverse_interface_capacitance_m2_per_F": -0.1, "added_oxide_thickness_A": 0.0, "notes_on_the_results": {"warnings": ["The gate stack's results may be inaccurate because the permittivity varies by 4.9% near the middle of the film. Use a thicker film of one material."]}}, "with_frozen_ions": {"method": "r²SCAN+rVV10, on 3×3 k-points with 0.15 eV of Gaussian smearing. A charged sheet over the film draws in 3×10¹² electrons per cm², and the values come from a straight line through the potential's change in the film. The ions are frozen.", "program": "Our DFT code (PAW, 500 eV)", "known_error": "The permittivity was 5% too high on average, against 36 measured crystals. This inverse capacitance wasn't compared with measurements. A k-mesh twice as fine moved it by up to 0.3 m²/F on ten electrodes. VASP repeated it within 0.5 on five of the six stacks that had a value in both codes.", "warnings": ["Some of these results are doubtful; see the notes after them."], "errors_from_the_lines_bend_and_any_leak_alone": {"permittivity": 0.06, "inverse_capacitance_m2_per_F": 0.9}, "electronic_permittivity": 3.15, "inverse_interface_capacitance_m2_per_F": -2.4, "added_oxide_thickness_A": -0.8, "notes_on_the_results": {"warnings": ["The gate stack's results may be inaccurate because the permittivity varies by 1.9% near the middle of the film. Use a thicker film of one material."]}}, "bulk_crystal": {"method": "The dielectric response of the film's bulk crystal in r²SCAN+rVV10, along the film's normal, at 0 K and in a fixed cell", "program": "our DFT code", "known_error": "Against measurements, the electronic value was 5% too high on average (41 crystals). The static one was a median of 5% off (43), but up to 60% too high where a mode is soft, and over three times too high in rutile.", "pressure_at_this_lattice_GPa": 0.3, "static_permittivity": 10.7, "electronic_permittivity": 3.15}, "structure": {"about": "As relaxed above. The first 120 atoms are the film's.", "cell_in_the_plane_A": [[4.059, 8.117], [-8.117, 4.059]], "symbols": "F La O O La F F La O O La F F La O O La F F La O O La F F La O O La F F La O O La F F La O O La F F La O O La F F La O O La F F La O O La F F La O O La F F La O O La F F La O O La F F La O O La F F La O O La F F La O O La F F La O O La F F La O O La F F La O O La F F La O O La F Hf N Hf N Hf N Hf N Hf N Hf N Hf N Hf N Hf N Hf N Hf N Hf N Hf N Hf N Hf N Hf N Hf N Hf N Hf N Hf N Hf N Hf N Hf N Hf N Hf N Hf N Hf N Hf N Hf N Hf N Hf N Hf N Hf N Hf N Hf N Hf N Hf N Hf N Hf N Hf N", "positions_A": "-3.93 4.10 39.82; -3.94 6.13 38.48; -3.94 4.10 37.07; -1.91 6.13 37.35; -1.91 4.10 35.94; -3.94 4.10 34.24; -1.91 6.13 34.36; -3.94 6.13 32.65; -3.94 4.10 31.37; -1.91 6.13 31.41; -1.91 4.10 30.13; -3.93 4.10 28.48; -1.90 6.13 28.49; -3.93 6.13 26.84; -3.93 4.10 25.58; -1.90 6.13 25.58; -1.90 4.10 24.33; -3.92 4.10 22.66; -1.89 6.13 22.67; -3.90 6.15 21.04; -3.88 4.11 19.76; -1.90 6.15 19.69; -1.84 4.07 18.56; 0.08 4.90 17.21; -3.93 8.16 39.82; -3.94 10.19 38.48; -3.94 8.16 37.07; -1.91 10.19 37.35; -1.91 8.16 35.94; -3.94 8.16 34.24; -1.91 10.19 34.36; -3.94 10.19 32.65; -3.94 8.16 31.37; -1.91 10.19 31.41; -1.91 8.16 30.13; -3.93 8.16 28.48; -1.90 10.19 28.50; -3.93 10.19 26.84; -3.93 8.16 25.58; -1.90 10.19 25.59; -1.90 8.16 24.33; -3.92 8.16 22.69; -1.89 10.19 22.70; -3.93 10.19 21.06; -3.93 8.21 19.80; -1.88 10.21 19.84; -1.99 8.26 18.53; -2.22 10.43 17.13; -7.99 4.10 39.82; 0.12 2.07 38.48; 0.12 0.04 37.07; -5.97 6.13 37.35; -5.97 4.10 35.94; 0.12 0.04 34.24; -5.97 6.13 34.36; 0.12 2.07 32.65; 0.12 0.04 31.37; -5.97 6.13 31.41; -5.96 4.10 30.13; 0.13 0.04 28.48; -5.96 6.13 28.50; 0.13 2.07 26.84; 0.13 0.04 25.58; -5.96 6.13 25.59; -5.95 4.10 24.33; 0.13 0.04 22.68; -5.94 6.12 22.71; 0.14 2.05 21.06; 4.23 8.14 19.74; -5.92 6.14 19.86; -5.89 4.17 18.55; -4.08 6.91 17.29; 0.13 4.10 39.82; 0.12 6.13 38.48; 0.12 4.10 37.07; 2.15 6.13 37.35; 2.15 4.10 35.94; 0.12 4.10 34.24; 2.15 6.13 34.36; 0.12 6.13 32.65; 0.12 4.10 31.37; 2.15 6.13 31.41; 2.15 4.10 30.13; 0.12 4.10 28.48; 2.15 6.13 28.50; 0.13 6.13 26.84; 0.13 4.10 25.59; 2.16 6.13 25.59; 2.16 4.10 24.33; 0.13 4.10 22.70; 2.15 6.13 22.70; 0.11 6.13 21.02; 0.12 4.06 19.85; 2.12 6.10 19.84; -6.01 8.11 18.50; -5.12 10.02 17.21; 0.13 8.16 39.82; 0.12 10.19 38.48; 0.12 8.16 37.07; -1.91 2.07 37.35; 2.15 8.16 35.94; 0.12 8.16 34.24; -1.91 2.07 34.36; 0.12 10.19 32.65; 0.12 8.16 31.37; -1.91 2.07 31.41; 2.15 8.16 30.13; 0.12 8.16 28.48; -1.90 2.07 28.50; 0.13 10.19 26.84; 0.13 8.16 25.58; -1.90 2.07 25.59; 2.16 8.15 24.33; 0.13 8.16 22.65; -1.89 2.06 22.67; 0.15 10.18 21.01; 0.11 8.15 19.69; -1.87 2.03 19.74; 2.18 8.07 18.58; 0.96 1.92 17.29; -5.14 9.88 6.20; -3.11 8.86 6.00; -3.12 8.86 8.35; -5.15 9.88 8.33; -5.15 9.88 10.59; -3.12 8.86 10.59; -3.15 8.85 12.82; -5.15 9.88 12.85; -5.14 9.91 15.06; -3.12 8.83 15.08; -7.17 5.82 6.20; -5.14 4.80 6.00; -5.15 4.80 8.35; -7.18 5.82 8.33; -7.18 5.82 10.59; -5.15 4.81 10.61; -5.16 4.81 12.86; -7.19 5.82 12.87; -7.20 5.81 15.11; -5.17 4.78 15.19; -4.13 6.83 6.20; -2.10 5.82 6.00; -2.10 5.82 8.35; -4.13 6.83 8.33; -4.14 6.83 10.59; -2.11 5.82 10.60; -2.12 5.80 12.84; -4.13 6.83 12.88; -4.10 6.82 15.13; -2.09 5.81 15.16; -1.09 7.85 6.20; 0.94 6.83 6.00; 0.94 6.83 8.35; -1.09 7.85 8.33; -1.09 7.84 10.57; 0.94 6.83 10.59; 0.96 6.82 12.82; -1.09 7.84 12.83; -1.05 7.84 14.97; 0.95 6.83 15.08; -2.10 10.89 6.20; -0.07 9.88 6.00; -0.07 9.88 8.35; -2.10 10.89 8.33; -2.11 10.89 10.58; -0.08 9.88 10.57; -0.07 9.89 12.80; -2.11 10.88 12.83; -2.11 10.85 15.03; -0.12 9.87 15.02; -3.11 3.79 6.20; -1.08 2.77 6.00; -1.09 2.77 8.35; -3.12 3.79 8.33; -3.12 3.79 10.57; -1.08 2.78 10.59; -1.08 2.78 12.84; -3.12 3.79 12.86; -3.15 3.75 15.05; -1.08 2.80 15.11; -0.07 4.80 6.20; -6.16 7.85 6.00; -6.16 7.85 8.35; -0.07 4.80 8.33; -0.08 4.80 10.59; -6.16 7.84 10.61; -6.15 7.84 12.85; -0.07 4.80 12.84; -0.07 4.82 15.06; -6.14 7.86 15.15; 1.96 8.86 6.20; -4.13 11.91 6.00; -4.13 11.90 8.35; 1.96 8.86 8.33; 1.96 8.86 10.57; -4.13 11.91 10.60; -4.14 11.92 12.84; 1.95 8.86 12.86; 1.89 8.91 15.05; -4.14 11.93 15.13"}, "notes_on_the_results": {"warnings": ["At the interface, 1 F of the film's atoms lost at least half of their bonds within it."]}, "run_times": ["structure search with the learned potential PET-MAD and D3 (200 atoms): 342 s on 16 vCPUs (AMD EPYC).", "r²SCAN+rVV10 relaxation of the stack in our DFT code (200 atoms): 1,166 s on 32 vCPUs (AMD EPYC).", "r²SCAN+rVV10 gating of the stack with frozen ions in our DFT code (200 atoms): 1,146 s on 32 vCPUs (AMD EPYC).", "r²SCAN+rVV10 gating of the stack with relaxed ions in our DFT code (200 atoms): 3,828 s on 60 vCPUs (AMD EPYC).", "r²SCAN+rVV10 dielectric response of the bulk crystal in our DFT code (6 atoms): 29 s on 16 vCPUs (AMD EPYC)."]}